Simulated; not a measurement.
{"material": "amorphous Ge₂₅Si₂₂Se₅₃", "family": "selector and phase-change alloys", "design": {"base": "Se", "second": "Ge", "second_percent": 25, "third": "Si", "third_percent": 22, "fourth": null, "fourth_percent": 0}, "nominal_atomic_percent": {"Ge": 25.0, "Se": 53.0, "Si": 22.0}, "method": "A learned potential (a NEP) cooled 6 melts of about 100 atoms (starting temperature 1200 K) at 0.7 K/ps, under 0.3 GPa, and another, PET-MAD, annealed them. r²SCAN+rVV10 then relaxed each glass's atoms and volume at 0 K. The melts were cooled under a load, which was chosen to bring six trial glasses near their measured densities. So fast a quench leaves more disorder than a real glass has, and the composition may really crystallise or unmix. VASP then calculated the cells in r²SCAN+rVV10 at one k-point, without spin. A cell counts as relaxed if no force is over 0.15 eV/Å. A learned potential proposes how the ions follow a strain or a field, and directions in which it slides are pinned. That can leave one cell's modulus a fifth too high. The moduli are Voigt's averages, an upper bound. Neighbours are counted within 0.4 Å of the sum of their covalent radii but not across four-membered rings, and their means are over the atoms. The mean bond length averages each kind of bond's median. The formation energy is from the elements' crystals and molecules, whose runs had their own cutoff and k-meshes, with no correction. The electrons' responses are plain r²SCAN's. The spectrum is of independent electrons on a finer mesh, with the empty bands raised by HSE06's shift. Tauc's line is fitted where α is 100,000 to 400,000 per cm. The index is at 1550 nm, from that spectrum alone. The index leaves out the defects' absorption, below the Tauc gap or under 0.25 eV in r²SCAN. A nearly gapless cell's index can be a fifth from the others'.", "check_against_measurements": {"summary": "Against measurements on chalcogenide films and glasses, this method's mean error, and its root-mean-square error in a change, were: density 3% low and 4% (32 cases, and 1 with no value); Young's modulus 14% low and 20% (32 cases); index 7% high and 11% (18 cases); dielectric constant κ 4% high and 24% (8 cases, and 2 with no value); Tauc gap 22% low and 29% (27 cases). Over amorphous materials of all sorts, they were 1% high and 2% for 50 bond lengths, and 1% high and 13% for 53 coordination numbers. Between like materials the Tauc gap did no better than predicting no change. There were too few cases to judge dielectric constant κ. No formation energy or thermal conductivity was compared.", "properties": {"density": {"bar": "met", "least_change_taken_as_resolved": "10%"}, "Young's modulus": {"bar": "missed, with an error in a change of 20%, against a bar of 13% and 44% for predicting no change", "least_change_taken_as_resolved": "22%"}, "refractive index": {"bar": "missed, with an error in a change of 11%, against a bar of 3.5% and 22% for predicting no change", "least_change_taken_as_resolved": "13%"}, "mean bond length": {"bar": "missed, with an error in a change of 2.7% among films, against a bar of 2% and 22% for predicting no change", "least_change_taken_as_resolved": "4%"}, "mean coordination number": {"bar": "missed, with an error in a change of 13% (15% among films), against a bar of 10% and 69% for predicting no change", "least_change_taken_as_resolved": "17%"}}, "failed": {"Tauc gap, between like materials": "an error in a change of 29%, against a bar of 9% and 24% for predicting no change"}}, "remarks": ["Tauc's line is fitted to the cells' mean r²SCAN spectrum of independent electrons, raised by that much, where α is 100,000 to 400,000 cm⁻¹."], "density_g_per_cm3": {"mean": 4.009, "standard_error": 0.019, "cells": 6}, "youngs_modulus_gpa": {"mean": 26.435, "standard_error": 0.367, "cells": 6}, "refractive_index": {"mean": 2.818, "standard_error": 0.007, "cells": 4}, "static_dielectric_constant": {"mean": 12.142, "standard_error": 0.331, "cells": 4}, "tauc_gap_ev": {"mean": 1.35, "standard_error": 0.065, "cells": 4}, "mean_coordination": {"mean": 2.91, "standard_error": 0.013, "cells": 6}, "mean_bond_length_angstrom": {"mean": 2.397, "standard_error": 0.004, "cells": 6}, "formation_energy_ev_per_atom": {"mean": -0.22, "standard_error": 0.005, "cells": 6}, "reuss_lower_bound_on_youngs_modulus_gpa": 24.233, "neighbours": {"Ge": {"Ge": {"number": 1.32, "median_distance_angstrom": 2.508}, "Se": {"number": 1.8, "median_distance_angstrom": 2.516}, "Si": {"number": 0.36, "median_distance_angstrom": 2.431}}, "Se": {"Ge": {"number": 0.849, "median_distance_angstrom": 2.516}, "Si": {"number": 1.34, "median_distance_angstrom": 2.293}}, "Si": {"Ge": {"number": 0.409, "median_distance_angstrom": 2.431}, "Se": {"number": 3.227, "median_distance_angstrom": 2.293}, "Si": {"number": 0.364, "median_distance_angstrom": 2.357}}}, "spectrum": {"note": "Near and below the gap it includes the defect states that so fast a quench leaves.", "photon_energy_ev": [0.4, 0.9, 1.4, 1.9, 2.4, 2.9, 3.4, 3.9, 4.4], "epsilon_2": [0.0, 0.269, 1.125, 2.086, 3.328, 5.074, 6.412, 7.667, 8.717]}, "notes_on_the_results": {"remarks": ["HSE06's highest filled and lowest empty levels at Γ, which may be a defect's, lie 1.25, 1.09, 0.69, 1.01 eV apart in the cells. It puts the six levels on each side of the gap 0.41 eV further apart, on average, than r²SCAN does.", "The cells' own indices are 2.834, 2.811, 2.825, 2.804, and those cells' mean density is 4.009 g/cm³."]}, "run_times": ["melt and quench on a learned NEP in LAMMPS, and an anneal on PET-MAD-S 1.6, 6 runs (100 atoms): 1,293 to 1,314 s each on 4 vCPUs (AMD EPYC).", "r²SCAN+rVV10 relaxation in VASP, 6 runs (100 atoms): 373 to 1,032 s each on 16 vCPUs (AMD EPYC, Intel Xeon).", "r²SCAN response to a field in VASP, 4 runs (100 atoms): 1,431 to 2,689 s each on 16 vCPUs (AMD EPYC, Intel Xeon).", "r²SCAN+rVV10 force constants in VASP, 4 runs (100 atoms): 427 to 772 s each on 16 vCPUs (AMD EPYC, Intel Xeon).", "r²SCAN+rVV10 elastic constants in VASP, 6 runs (100 atoms): 618 to 1,807 s each on 16 vCPUs (AMD EPYC, Intel Xeon).", "HSE06 levels in VASP, 4 runs (100 atoms): 122 to 213 s each on 16 vCPUs (AMD EPYC, Intel Xeon).", "r²SCAN optical spectrum in VASP, 4 runs (100 atoms): 385 to 719 s each on 16 vCPUs (AMD EPYC, Intel Xeon)."]}